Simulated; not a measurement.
{"formula": "C22H24N4O4Zn", "space_group": "P-1", "property": "point defect", "of": {"defect": "Cl on O's site", "site": ["O", "2i", 0.164, 0.1614, 0.0329]}, "method": {"name": "HSE06 supercell at one k-point, with the atoms held where r²SCAN+rVV10 left them after a search in PBEsol, and corrected for its size", "program": "VASP 6.6.1, with our DFT code for the band gap and the permittivities, and pydefect 0.10.1 for the correction"}, "notes": ["The remaining notes are on the crystal's structure and ground state.", "The gap in r²SCAN+rVV10 is typically 20 to 30% too narrow, by our tests."], "caution": "Some of these results are doubtful; see the notes after them.", "values": {"stable_charges": null, "transition_levels": null}, "structure": {"cell": {"a": 6.877, "b": 8.17, "c": 9.803, "alpha": 82.42, "beta": 73.13, "gamma": 75.07}, "sites": [["N", "2i", 0.0771, 0.0431, 0.4933], ["N", "2i", 0.2708, 0.8917, 0.8213], ["H", "2i", 0.0796, 0.6785, 0.4084], ["H", "2i", 0.0772, 0.4793, 0.3533], ["H", "2i", 0.0952, 0.7566, 0.7658], ["H", "2i", 0.162, 0.4688, 0.7777], ["H", "2i", 0.1966, 0.956, 0.2887], ["H", "2i", 0.2992, 0.5689, 0.2829], ["H", "2i", 0.3273, 0.3784, 0.0942], ["H", "2i", 0.3037, 0.2391, 0.5286], ["H", "2i", 0.35, 0.5, 0.9281], ["H", "2i", 0.3652, 0.6577, 0.5417], ["H", "2i", 0.471, 0.0169, 0.862], ["H", "2i", 0.5148, 0.2943, 0.9408], ["Zn", "1a", 0, 0, 0], ["C", "2i", 0.0409, 0.696, 0.2], ["C", "2i", 0.1145, 0.3577, 0.8369], ["C", "2i", 0.1287, 0.5972, 0.3184], ["C", "2i", 0.2018, 0.2901, 0.9511], ["C", "2i", 0.2113, 0.0284, 0.37], ["C", "2i", 0.2445, 0.7916, 0.734], ["C", "2i", 0.3566, 0.3727, 0.9793], ["C", "2i", 0.3956, 0.7379, 0.6093], ["C", "2i", 0.3915, 0.1019, 0.3382], ["C", "2i", 0.4216, 0.2061, 0.4293], ["C", "2i", 0.4506, 0.9405, 0.787], ["O", "2i", 0.1168, 0.8218, 0.1417], ["O", "2i", 0.164, 0.1614, 0.0329]], "relaxed_in": "r²SCAN+rVV10", "starting_structure": "a measured one from the Crystallography Open Database"}, "ground_state": {"method": "r²SCAN+rVV10", "program": "our DFT code", "energy_above_hull_meV_per_atom": 207, "magnetic_order": "none"}, "notes_on_the_results": {"notes": ["Charges from +1 to −1 were calculated, in a supercell of 110 atoms whose images lie 9.2 Å apart. There, at one mean-value k-point, away from Γ, VASP relaxed ten defect structures with PBEsol, and then, with r²SCAN+rVV10, the best at each charge that the defect held. A relaxation stops, often at its first step in the second functional, once it is predicted to gain under 4 meV more in the first or 8 meV in the second, and that gain is counted. One that runs out of steps may have up to 50 meV left. The size correction (after Kumagai and Oba) uses a static permittivity of 3.2 to 5.0 by axis. Of two sites it is on the one that is lowest at a charge of +1, by 0.02 eV in PBEsol. Its other charges were started only there, and on another site its levels may differ.", "VASP then ran HSE06 on two of the defect's structures and on the perfect cell, with the atoms held. Those are the states that were stable in r²SCAN or might become so, and the hybrid hasn't tested any other charge. The valence-band top is the perfect cell's highest level, moved by r²SCAN's step from its k-point to the true top, and the gap of 2.9 eV is HSE06's by our DFT code.", "Its levels in HSE06 aren't settled, since not every run finished soundly.", "Counting from the valence-band top, the study from r²SCAN+rVV10's energies, in the same gap, has (+1/0) not settled.", "These further numbers aren't settled. HSE06 has only a state at a charge of +1, and so no level.", "The remaining notes are on the crystal's structure and ground state.", "Its volume ends 7% smaller than in the measured structure from which it began. The calculation leaves out thermal and zero-point expansion."], "on_the_method": {"known_error": "Twenty donors' levels were 0.13 eV from measured ones on average, but the eight deeper than 0.1 eV were 0.3 off and the worst 1.2."}}, "run_times": {"this_property": ["Our DFT code, r²SCAN single point, 2 runs (55 atoms): 8 s (18 k-points) and 20 s (96 k-points) on 16 vCPUs (AMD EPYC).", "Our DFT code, r²SCAN single point with band energies, 3 runs (55 atoms): from 11 s (18 k-points, bands at 30 k-points) to 22 s (18 k-points, bands at 92 k-points) on 16 vCPUs, summing to 48 s.", "Our DFT code, HSE06 single point with band energies (55 atoms, 18 k-points, bands at 2 k-points): 3.2 min on 32 vCPUs (Intel Xeon).", "Our DFT code, r²SCAN DFPT Γ-point phonons, permittivity and Born charges with their ground state (55 atoms, 32 k-points, further k-points of its own for the field's response): 3.3 min on 16 vCPUs (Intel Xeon).", "pydefect, finite-size charge corrections, 10 runs: 2 to 3 s each on 4 vCPUs, summing to 25 s.", "Its runs, timed or not, include those on the perfect crystal, and the semilocal search for the defect's structures."]}}